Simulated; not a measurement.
{"formula": "PbO", "space_group": "P4/nmm", "property": "point defect", "of": {"defect": "V on Pb's site"}, "method": {"name": "HSE06 supercell at one k-point, with the atoms relaxed from where r²SCAN+rVV10 left them after a search in PBEsol, and corrected for its size, with r²SCAN+rVV10's changes of energy in a larger supercell of 100 atoms", "program": "VASP 6.6.1, with our DFT code for the band gap and the permittivities, and pydefect 0.10.1 for the correction", "known_error": "Twelve levels of V to Ni in five semiconductors, none an oxide or halide, lay 0.2 eV too near the valence band on average and up to 0.75; those tests had no larger supercell and no relaxation in the hybrid."}, "notes": ["Charges from +3 to −1 were calculated, in a supercell of 48 atoms whose images lie 10.2 Å apart. There, at one mean-value k-point, away from Γ, VASP relaxed 21 defect structures with PBEsol, and then, with r²SCAN+rVV10, the best at each charge that the defect held. A relaxation stops, often at its first step in the second functional, once it is predicted to gain under 4 meV more in the first or 8 meV in the second, and that gain is counted. One that runs out of steps may have up to 50 meV left. The size correction (after Kumagai and Oba) uses a static permittivity of 8.5 to 19.5 by axis.", "VASP then relaxed the perfect cell and six of the defect's structures in HSE06, on the same lattice but without dispersion forces. The perfect cell's atoms moved by up to 0.02 Å, which gained 0.07 eV, and the defect's structures were given the same moves beforehand. The valence-band top is the perfect cell's highest level, moved by r²SCAN's step from its k-point to the true top. The gap of 1.96 eV is HSE06's by our DFT code on r²SCAN's structure, plus the 0.07 eV by which relaxing widened it at the cell's k-point. These values leave out spin–orbit coupling, which narrows the ground state's gap by 0.05 eV.", "Where V has a partly filled d or f shell, its levels are less sure, since its starting structures and spins come from semilocal functionals, and a hybrid too can misplace such a shell.", "Only the nearest neighbours are listed, so longer bonds may be left out.", "The remaining notes are on the crystal's structure and ground state.", "The gap in r²SCAN+rVV10 is typically 20 to 30% too narrow, by our tests."], "caution": "Some of these results are doubtful; see the notes after them.", "structure": {"origin_choice": 2, "cell": {"a": 3.979, "c": 5.012}, "sites": [["Pb", "2c", 0.25, 0.25, 0.2363], ["O", "2a", 0.75, 0.25, 0]], "relaxed_in": "r²SCAN+rVV10", "starting_structure": "a measured one from the Crystallography Open Database"}, "values": {"host_band_gap_eV": 1.96, "stable_charges": [2, 1, 0], "transition_levels": [{"charges": "+2/+1", "above_valence_band_eV": 0.47, "below_conduction_band_eV": 1.49}, {"charges": "+1/0", "above_valence_band_eV": 1.66, "below_conduction_band_eV": 0.3}], "capture_of_a_carrier": {"charge_before": 2, "captures": "electron", "zero_phonon_line_eV": 1.49, "relaxation_energy_eV": 0.74, "mean_phonon_energy_meV": 75, "huang_rhys_factor": 9.9, "classical_barrier_to_nonradiative_capture_eV": 0.19, "emission_peak_if_radiative_eV": 0.75, "emission_width_at_300_K_eV": 0.59}}, "ground_state": {"method": "r²SCAN+rVV10", "program": "our DFT code", "energy_above_hull_meV_per_atom": 0, "magnetic_order": "none"}, "notes_on_the_results": {"notes": ["With r²SCAN+rVV10, VASP also relaxed the states that are stable or nearly so in a larger supercell, of 100 atoms whose images lie 12.9 Å apart, and corrected them likewise. That changed their energies by −0.03 eV at +2, 0.00 eV at +1 and +0.03 eV at 0. HSE06 wasn't run in that cell, and its energies at those charges are given the same changes.", "As the Fermi level rises through the gap, the defect's charge goes from +2 to +1, then 0. (+2/+1) lies 0.47 eV above the valence-band top and 1.49 eV below the conduction-band bottom. (+1/0) lies 1.66 eV above the valence-band top and 0.30 eV below the conduction-band bottom. No negative state was found to be stable in the gap.", "Counting from the valence-band top, the study from r²SCAN+rVV10's energies, in HSE06's gap of 1.89 eV on r²SCAN's structure, has (+2/+1) at 0.82 eV; (+1/0) at 1.75 eV.", "At a charge of +2, with one unpaired electron and 84% of the atoms' spin on one V, it has 4 O at 1.82 Å, where Pb had 4 O at 2.31 Å, and lies 0.8 Å off the site. At a charge of +1, with two unpaired electrons and 92% of the atoms' spin on one V, it has 4 O at 1.85 to 1.97 Å, where Pb had 4 O at 2.31 Å, and lies 0.8 Å off the site. At a charge of 0, with three unpaired electrons and 92% of the atoms' spin on one V, it has 4 O at 1.98 to 2.01 Å, where Pb had 4 O at 2.31 Å, and lies 0.8 Å off the site.", "The defect's own relaxation in HSE06 gained 0.07 eV at +3, 0.02 eV at +2, 0.01 eV at +1, 0.03 eV at 0 and 0.05 eV at −1.", "At a charge of +2 the defect can capture an electron from the conduction-band bottom, which frees 1.49 eV. The atoms then move, by 2.7 amu^½ Å in mass-weighted distance, and give 0.74 eV to phonons, so the emission peaks at 0.75 eV. Of that relaxation, 0.19 eV is the correction for the cell's size, mostly for the ions' polarisation beyond it. The motion and its forces are only those within the cell. By the forces that set off that motion, the phonons' mean energy is 75 meV, and so the Huang–Rhys factor is 9.9. That makes the band 0.56 eV wide at half its height in the cold, and 0.59 eV at 300 K. The two states' parabolas cross 0.19 eV up, which is the classical barrier to capture without light. Any error in HSE06's gap passes into these energies. Stiff modes rule the phonons' mean energy, so the Huang–Rhys factor is a lower bound. This isn't the light of a transition within V's own d or f shells, which wasn't calculated. In our one test, HSE06 put the emission of C in GaN 0.6 eV too low.", "In r²SCAN another spin lay about as low at a charge of +1 and 0. The hybrid may not have been run with that spin, so such a charge may be more stable than it seems here."]}, "run_times": {"this_property": ["Our DFT code, r²SCAN single point, 2 runs (4 atoms): 4 s (108 k-points) and 4 s (490 k-points) on 4 vCPUs (Intel Xeon).", "Our DFT code, r²SCAN single point with band energies, 3 runs (4 atoms): from 3 s (108 k-points, bands at 89 k-points) to 5 s (216 k-points, bands at 4 k-points) on 4 vCPUs, summing to 12 s.", "Our DFT code, HSE06 single point with band energies (4 atoms, 108 k-points, bands at 1 k-point): 11 s on 16 vCPUs (AMD EPYC).", "Our DFT code, r²SCAN DFPT Γ-point phonons, permittivity and Born charges with their ground state (4 atoms, 192 k-points, further k-points of its own for the field's response): 22 s on 4 vCPUs (AMD EPYC).", "pydefect, finite-size charge corrections, 33 runs: 2 to 4 s each on 4 vCPUs (AMD EPYC), summing to 89 s.", "Its runs, timed or not, include those on the perfect crystal, and the semilocal search for the defect's structures."]}}